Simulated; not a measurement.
{"formula": "Bi2Se2S", "space_group": "R-3m", "property": "Seebeck coefficient against doping and temperature", "of": {"carriers": "holes"}, "method": {"name": "Boltzmann equation at a constant relaxation time, on HSE06's bands with spin–orbit coupling", "program": "The DFT code and BoltzTraP2 26.3.1", "known_error": "In our tests on five undoped semimetals at 300 K, it had the wrong sign in two, and missed the measured coefficients by 8 to 79 μV/K, while it gave another, Fe₂VAl, a false gap of about 1 eV. In later tests with the DFT code on ScAs and WSi₂, whose bands overlap by over 1 eV, it had the right signs, and missed their small coefficients by up to 7 μV/K. In our tests on 16 doped crystals with gaps under 1 eV in r²SCAN, it missed 66 measured coefficients by 20 μV/K in the median, and nine in ten by under 70. Our tests had bands that were fitted to HSE06's levels at fewer k-points. Our checks add no k-points between the lines that a note describes, so a value can occasionally be off by several times what they show, above all where many bands cross near an edge, as in a supercell."}, "notes": ["The undoped values hang on the gap, and the coefficient above all on the assumption that electrons and holes have the same relaxation time. At 300 K they hold only for a perfect crystal, since a real one's defects can outnumber so few carriers.", "Each mass is that of one parabolic band with as many holes and the same conductivity or Seebeck coefficient. Those are of the holes alone, and count the undoped crystal's own among them.", "The values without an axis are for grains of all orientations side by side.", "While one sign of carrier conducts, the coefficient depends on how the relaxation time changes with energy, and not on its length. The second set of values has scattering in proportion to the density of states, which in doped crystals missed measurements by more, nearly always falling short, and sometimes had the wrong sign.", "Doping only moves the Fermi level in the static crystal's bands, which is crude at 10²¹ per cm³. Phonon drag and polarons are left out, and whether the crystal can be so doped or so heated isn't calculated.", "The remaining notes are on the crystal's structure and ground state.", "Without spin–orbit coupling, the gap in r²SCAN+rVV10 of a compound of Pb, Bi or Po can be far wider than the real one, as it is in PbTe and Bi₂Te₃.", "With spin–orbit coupling a gap in r²SCAN+rVV10 is usually too narrow, so it needn't be nearer the real one than the gap without."], "caution": "Some of these results are doubtful; see the notes after them.", "structure": {"cell": {"a": 4.096, "c": 28.965}, "sites": [["Bi", "6c", 0, 0, 0.3962], ["Se", "6c", 0, 0, 0.216], ["S", "3a", 0, 0, 0]], "relaxed_in": "r²SCAN+rVV10", "starting_structure": "a calculated one from the Alexandria database"}, "values": {"net_doping_per_cm3": [1e+18, 1e+19, 1e+20, 1e+21], "seebeck_coefficient_microvolt_per_K": {"300 K": [243, 123, 94, 42], "600 K": [31, 250, 182, 85], "900 K": [-29, 148, 246, 125]}, "seebeck_coefficient_with_scattering_by_density_of_states_microvolt_per_K": {"300 K": [141, 27, -5, 19], "600 K": [-90, 57, 11, 15], "900 K": [-101, -71, 23, 13]}, "seebeck_coefficient_by_axis_microvolt_per_K": {"a": {"300 K": [243, 126, 94, 39], "600 K": [10, 249, 179, 80], "900 K": [-55, 122, 239, 119]}, "c": {"300 K": [243, 114, 95, 50], "600 K": [140, 255, 196, 100], "900 K": [140, 272, 269, 143]}}, "conductivity_over_relaxation_time_1e18_per_ohm_m_s": {"300 K": [0.15, 1.0, 6.7, 48], "600 K": [0.33, 0.86, 6.3, 45], "900 K": [1.1, 1.2, 5.5, 40]}, "conductivity_over_relaxation_time_by_axis_1e18_per_ohm_m_s": {"a": {"300 K": [0.17, 1.2, 8.3, 55], "600 K": [0.41, 1.0, 7.6, 51], "900 K": [1.5, 1.5, 6.5, 46]}, "c": {"300 K": [0.099, 0.68, 3.5, 34], "600 K": [0.16, 0.53, 3.7, 32], "900 K": [0.46, 0.61, 3.5, 30]}}, "undoped_seebeck_coefficient_microvolt_per_K": {"300 K": -94, "600 K": -72, "900 K": -49}, "undoped_seebeck_coefficient_with_scattering_by_density_of_states_microvolt_per_K": {"300 K": -150, "600 K": -120, "900 K": -102}, "undoped_seebeck_coefficient_by_axis_microvolt_per_K": {"a": {"300 K": -116, "600 K": -91, "900 K": -74}, "c": {"300 K": 12, "600 K": 42, "900 K": 119}}, "undoped_conductivity_over_relaxation_time_1e18_per_ohm_m_s": {"300 K": 0.033, "600 K": 0.35, "900 K": 1.2}, "undoped_conductivity_over_relaxation_time_by_axis_1e18_per_ohm_m_s": {"a": {"300 K": 0.041, "600 K": 0.45, "900 K": 1.5}, "c": {"300 K": 0.017, "600 K": 0.15, "900 K": 0.46}}, "undoped_carriers_of_each_sign_per_cm3": {"300 K": 7.6e+16, "600 K": 1.2e+18, "900 K": 5.7e+18}, "fermi_level_below_the_valence_band_top_eV": {"300 K": [0.0, 0.09, 0.23, 0.42], "600 K": [-0.07, 0.03, 0.19, 0.41], "900 K": [-0.11, -0.05, 0.12, 0.38]}, "conductivity_mass_in_electron_masses": {"300 K": [0.19, 0.27, 0.42, 0.58], "600 K": [0.31, 0.34, 0.45, 0.63], "900 K": [0.45, 0.45, 0.52, 0.7]}, "seebeck_mass_in_electron_masses": {"300 K": [0.15, 0.22, 0.72, 1.4], "600 K": [0.34, 0.42, 0.89, 1.5], "900 K": [0.75, 0.79, 1.1, 1.6]}, "highest_power_factor_over_relaxation_time_1e10_W_per_m_K2_s": {"300 K": 15, "600 K": 37, "900 K": 63}, "doping_at_that_power_factor_per_cm3": {"300 K": 4e+20, "600 K": 5e+20, "900 K": 9e+20}, "seebeck_coefficient_at_that_power_factor_microvolt_per_K": {"300 K": 81, "600 K": 119, "900 K": 131}, "with_a_coefficient_of_at_least_100_microvolt_per_K": {"highest_power_factor_over_relaxation_time_1e10_W_per_m_K2_s": {"300 K": 2.1}, "doping_at_that_power_factor_per_cm3": {"300 K": 2e+19}, "seebeck_coefficient_at_that_power_factor_microvolt_per_K": {"300 K": 100}}, "gap_of_these_bands_eV": 0.13}, "ground_state": {"method": "r²SCAN+rVV10", "program": "dft", "energy_above_hull_meV_per_atom": 0, "magnetic_order": "none"}, "notes_on_the_results": {"notes": ["HSE06's levels were calculated at every k-point. A rough fit to them, from r²SCAN's bands, served only to choose the first of those k-points.", "The bands have a gap of 0.13 eV, against next to no gap or overlap in r²SCAN with spin–orbit coupling. A narrow gap or an overlap can change much with the method, and these results with it.", "Within 0.3 eV of their top, the valence bands have maxima at Γ (one valley).", "The sums count the calculated bands' states within 1.2 eV of the band edges, with BoltzTraP2's limit on the Fermi function's argument (fd._FD_XMAX) set to 60. For the second set, our script finds the mean squared velocity at each energy in bins of 0.005 meV, on up to eight randomly shifted k-meshes.", "BoltzTraP2 interpolated the bands from 786 k-points that symmetry leaves distinct, and misses further points near the edges by about 1 meV. The crystal's lattice planes lie up to 9.7 Å apart, so each k-point near a band edge was put on a line of 16 across the zone, at right angles to those planes. As a check, the sums were repeated with lines of half as many, and with a Fourier series that is smoother from one line to the next, and on a coarser mesh of the interpolated bands, each time with other random shifts. That changes the given tables of Seebeck coefficients and conductivities by 1% or less, with a coefficient's size taken as at least 86 μV/K and at most 500.", "The undoped crystal's own electrons and holes change the coefficient by 10 μV/K or more up to 10¹⁹ per cm³ at 600 K and up to 10¹⁹ at 900 K, and the second set's often at heavier doping and lower temperature too. Those values, of which some even have their sign reversed, hang on the gap, and on giving electrons and holes the same relaxation time.", "The highest power factor is sought among the dopings of 10¹⁷ to 10²¹ per cm³ that give the coefficient the carriers' own sign, and leave the Fermi level within 0.5 eV of the gap. At 300 K its coefficient is under 100 μV/K in size, so the carriers' own conduction of heat would leave a poor thermoelectric.", "The remaining notes are on the crystal's structure and ground state.", "Learned potentials relaxed some other structures of this formula and put them higher, and DFT didn't calculate them, so one may still be lower."]}, "run_times": {"this_property": ["r²SCAN single point, 2 runs (5 atoms): 6 s (100 k-points) and 10 s (338 k-points) on 4 vCPUs (AMD EPYC).", "r²SCAN single point with band energies, 2 runs (5 atoms, 200 k-points): 4 s (bands at 7 k-points) and 7 s (bands at 104 k-points) on 4 vCPUs (AMD EPYC).", "r²SCAN+SOC single point with band energies, 2 runs (5 atoms, 144 k-points): 10 s (bands at 42 k-points) and 14 s (bands at 86 k-points) on 16 vCPUs (AMD EPYC).", "r²SCAN+SOC single point with band energies, 4 runs (5 atoms, 144 k-points): from 9 s (bands at 8 k-points) to 17 s (bands at 9 k-points) on 4 vCPUs (AMD EPYC), summing to 51 s.", "Gaussian-process model of a hybrid's correction to the bands, 4 runs: 1 s each on 4 vCPUs (AMD EPYC), summing to 4 s.", "HSE06+SOC single point with band energies, 9 runs (5 atoms, 49 k-points, light settings): from 45 s (bands at 10 k-points) to 12 min (bands at 138 k-points) on 16 vCPUs, summing to 36 min.", "BoltzTraP2, band interpolation and Boltzmann transport, 4 runs (5 atoms, 3 bands): from 28 s (446 irreducible k-points) to 57 s (786 irreducible k-points) on 4 vCPUs (AMD EPYC), summing to 2.5 min.", "BoltzTraP2, band interpolation and search for valleys (5 atoms, 3 bands, 120 irreducible k-points): 15 s on 4 vCPUs (AMD EPYC).", "Together these used 10 vCPU-hours."]}}